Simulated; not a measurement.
{"formula": "RbNa2Fe3(P2O7)2Cl", "space_group": "C2/c", "property": "band gap", "method": {"name": "HSE06, without phonons or spin–orbit coupling", "program": "dft", "known_error": "In our tests on 44 magnetic insulators of 3d metals, HSE06 missed the measured gap, mostly an edge of absorption, by 0.7 eV on average, and was usually too wide."}, "notes": ["Whether the gap is direct is judged in the zone of the magnetic cell, which is twice as large as the crystal's primitive cell and folds its bands.", "Excitations within a partly filled d shell can absorb light far below this gap.", "The remaining notes are on the crystal's structure and ground state.", "r²SCAN+U can choose the wrong magnetic order, or give one to a crystal that really has none."], "values": {"band_gap_eV": 4.2, "gap_type": "direct", "least_direct_gap_eV": 4.2, "sizes_of_the_largest_moments_within_atomic_spheres_μB": {"Fe": 3.46}}, "structure": {"cell": {"a": 20.886, "b": 5.194, "c": 13.706, "beta": 119.04}, "sites": [["Rb", "4a", 0, 0, 0], ["Na", "8f", 0.2205, 0.0362, 0.1521], ["Fe", "4e", 0, 0.5579, 0.25], ["Fe", "8f", 0.1533, 0.0087, 0.8417], ["P", "8f", 0.118, 0.4859, 0.6721], ["P", "8f", 0.1585, 0.4766, 0.4925], ["O", "8f", 0.0392, 0.5008, 0.6477], ["O", "8f", 0.1072, 0.4666, 0.0487], ["O", "8f", 0.1194, 0.3728, 0.8837], ["O", "8f", 0.1511, 0.2179, 0.7081], ["O", "8f", 0.1571, 0.1861, 0.4746], ["O", "8f", 0.1684, 0.3034, 0.247], ["O", "8f", 0.2329, 0.4194, 0.0747], ["Cl", "4e", 0, 0.0363, 0.25]], "relaxed_in": "r²SCAN+U (U = 2.5 eV on Fe)", "starting_structure": "a measured one from the Crystallography Open Database"}, "ground_state": {"method": "r²SCAN+U", "program": "dft", "energy_above_hull_meV_per_atom": 0, "band_gap_eV": 3.54, "magnetic_order": "antiferromagnetic"}, "run_times": {"this_property": ["HSE06 single point (100 atoms, 8 k-points, spin-polarised): 9.8 min on 32 vCPUs (Intel Xeon)."]}}